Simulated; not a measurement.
{"formula": "YSc4Hf", "space_group": "Amm2", "property": "magnetic ground state among collinear orders", "method": {"name": "r²SCAN", "program": "dft", "known_error": "On metals with no moment on V to Ni or in an f shell in our tests, it told rightly whether a magnet has a net moment or is an antiferromagnet in 4 of 7, gave moments to 7 of 18 that have no magnetic order, and made weak magnets' moments several times too large. Its competing phases and elements may have used any of our builds. Put on one zero, their energies agreed within 0.13 meV per atom in nine of ten, but about one magnetic run in fifty ended in another state."}, "notes": ["The moments are spins alone, and a site's is that within a sphere whose radius is about 0.4 of its atom's shortest bond.", "A label such as Sc1 counts that element's sites, in the structure's order.", "The values with spin–orbit coupling rest on a further run, with no atom moved and the spins started along c. All the others leave it out."], "caution": "Some of these results are doubtful; see the notes after them.", "values": {"magnetic_order": "ferromagnetic", "kind_of_order_is_decided_in_this_method": false, "net_moment_μB_per_formula_unit": 1.89, "magnetisation_T": 0.14, "site_moments_μB": {"Y": 0.26, "Sc1": 0.25, "Sc2": 0.12, "Sc3": 0.22, "Sc4": 0.23, "Hf": 0.06}, "spin_polarisation_at_fermi_level_percent": -5, "with_spin_orbit": {"sizes_of_spin_moments_μB": {"Y": 0.24, "Sc": {"from": 0.09, "to": 0.22}}, "net_spin_moment_μB_per_formula_unit": 1.66}, "without_it_on_the_same_k_points": {"sizes_of_spin_moments_μB": {"Y": 0.25, "Sc": {"from": 0.09, "to": 0.23}}, "net_spin_moment_μB_per_formula_unit": 1.7}, "list_of_orders": [{"order": "spins opposed in all of the Sc1–Sc3 pairs at 5.55 Å", "energy_meV_per_magnetic_atom": -0.2}, {"order": "parallel spins", "energy_meV_per_magnetic_atom": 0}, {"order": "no moments", "energy_meV_per_magnetic_atom": 9.4}]}, "structure": {"cell": {"a": 5.267, "b": 3.321, "c": 17.529}, "sites": [["Y", "2a", 0, 0, 0], ["Sc", "2a", 0, 0, 0.3271], ["Sc", "2a", 0, 0, 0.671], ["Sc", "2b", 0.5, 0, 0.5653], ["Sc", "2b", 0.5, 0, 0.8828], ["Hf", "2b", 0.5, 0, 0.2224]], "relaxed_in": "r²SCAN", "starting_structure": "a calculated one from the Alexandria database"}, "ground_state": {"method": "r²SCAN", "program": "dft", "energy_above_hull_meV_per_atom": 64}, "notes_on_the_results": {"notes": ["By their coarse meshes of k-points, the list's energies can be several meV off.", "The polarisation is averaged over about 0.1 eV, and is negative since it favours the minority spin.", "The magnetic order is undecided, since the lowest states are too close to rank with confidence. One of them has opposed spins and no net moment, and the values are for another. DFT often gives a metal weak moments that the real one lacks, so this one's may not be real.", "This is the lowest state found from ten collinear starts. The list's distances and energies, per magnetic atom, are from rougher runs with fewer k-points, on the structure relaxed from parallel spins. With the full k-points, and relaxed only where that promised a gain, the best other state lies within 0.1 meV per magnetic atom of it. The atoms that count as magnetic here are all of the Y and 3/4 of the Sc."]}}